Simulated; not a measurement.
{"step": "Cu(Cp)* + H* → Cu* + CpH*", "abbreviations": {"CpH": "cyclopentadiene, C5H6", "Cp": "cyclopentadienyl, C5H5"}, "face": "θ-CuAl₂(101)", "about": "Part of a network of reactions for the thermal atomic layer deposition of CuAl2 on itself. The slab was cut from the crystal at rev-vdW-DF2's lattice (a = 6.044, c = 4.870 Å), and is 6.3 Å thick, with its lowest 42% of atoms held and Al and Cu outermost. In rev-vdW-DF2 its surface energy is 20% above that of the lowest face that was tried, (001), at chemical potentials midway between those of the film's equilibria with its two neighbouring solids. In rev-vdW-DF2's tests of this slab with Cl, CO and an adatom, a finer k-mesh than the energies' moved an energy of adsorption by up to 0.03 eV (2.5%), a wider cell (where the site was the same) by 0.01 eV (1.1%), and more held layers by 0.11 eV (10.4%), where the percentages are of those energies' mean size. By rev-vdW-DF2's static energies this ending would take up more Al even at the film's Al-poor limit, so a lone fragment here binds to a face that would probably be partly covered. The film is taken to be this form of the crystal, though it may grow in another, or be amorphous.", "method": "Plane-wave PAW DFT in our DFT code. rev-vdW-DF2 made the structures and vibrations, from starts that learned potentials proposed, and r²SCAN+rVV10, optB88-vdW and RPBE are single points on those structures. optB88-vdW is close kin to rev-vdW-DF2, so their agreement shows little, and RPBE has no dispersion, so it binds large fragments too weakly. A star marks what is adsorbed. Each fragment is alone in its cell on a clean face, where a film that grows is crowded and rough. Energies are electronic, with no zero-point energy unless they say so. The slab is Al48Cu24, with its lowest 30 atoms held, in a cell of 1.41 nm² by 22.5 Å, with a dipole correction. Its k-mesh is 2×2 shifted for structures and 3×3 shifted for energies, which are extrapolated from a Gaussian smearing of 0.2 eV. Each energy had a search for lower electronic states. rev-vdW-DF2's also tested for a magnet, and the other methods have spin only where it found one. Wavenumbers are with the slab held still, so by the reduced mass the stretch of a bond to one of its atoms is too low, by up to about half where that atom is much the lighter. Reactants and products are each at their lowest found, and apart, from runs that aren't among those timed here. Atoms count as bonded within 1.22 times the sum of their covalent radii plus 0.1 Å, and hollows of different stacking aren't told apart.", "search": "The learned potential PET-MAD began 32 scans, and refined the lowest, which it also tried at 24 other places. Another learned potential climbed from 32 copies of the lowest tops. DFT tried 2 of the lowest paths, and a lower one may exist. Moves between sites and conformers are taken to be faster than the step. One calculator jumped between all these structures, which is the likely cause of any warning on its trajectory's energy.", "known_errors": ["Against 15 barriers of small molecules on Ru, Rh, Ir and NiAl, derived from measurements (three are those of functionals that match molecular beams, one of them RPBE), the mean absolute error was 0.41 eV (46% of the mean size) in rev-vdW-DF2, 0.50 (55%) in r²SCAN+rVV10, 0.35 (39%) in optB88-vdW and 0.16 (18%) in RPBE. On average rev-vdW-DF2 put the 7 from the gas 0.56 eV (77%) too low, the 5 splittings on the surface 0.29 eV (31%) too low and the 3 recombinations 0.28 eV (22%) too high. In rev-vdW-DF2, 29 differences between them of over 0.2 eV (0.87 on average) were 58% off, and 86% had the right sign. So rev-vdW-DF2 missed our pass mark (0.2 eV and 25%, with differences under 50% off and 85% right in sign). RPBE met it. Trends between faces are barely tested. No measured case had a halogen, a precursor or a large ligand, or was on Mo or a silicide.", "In all 26 whole reactions that were checked against tabulated enthalpies (of metal halides, carbonyls and RuO₄), all four methods put the way from the gaseous precursor to the film too far uphill, by a mean 1.6 to 1.9 eV a molecule (47% to 57% of the mean size). Their spread doesn't show this error, and how it's shared among the steps is unknown.", "A random 162 steps were searched again on PET-MAD alone, about three times as hard and from another seed. In rev-vdW-DF2 its top was over 0.1 eV lower (about 14% of a typical barrier) in 24, and that much higher in 11. Only 10 of the lower ones were converged saddles that lead to the products, and those were at most 0.5 eV lower.", "As a test of the program alone, VASP made r²SCAN+rVV10 single points on the same structures for 1099 steps of smaller fragments without spin. Its barriers differed from our DFT code's by a mean 0.004 eV (0.6% of their mean size), and by at most 0.03."], "outcome": "The top is a saddle that was converged on DFT's forces, with a negative curvature along its mode. DFT relaxations from its two sides gave the structures before and after it. Those could stop at 0.05 eV/Å, so either may be a shelf and no true minimum. It's the highest point of a path of several stages, not all of which DFT followed.", "top_above_the_reactants_eV": {"rev-vdW-DF2": 0.95, "r²SCAN+rVV10": 1.16, "optB88-vdW": 0.97, "RPBE": 0.83, "range": "0.33 eV, 34% of their mean size (0.21 eV without RPBE)"}, "reaction_energy_eV": {"rev-vdW-DF2": 0.46, "r²SCAN+rVV10": 0.62, "optB88-vdW": 0.44, "RPBE": 0.44, "range": "0.18 eV, 37% of their mean size (0.18 eV without RPBE)", "signs": "agree"}, "rates": {"about": "By transition-state theory, at kT/h over the highest in free energy of the top and the two sides, with no tunnelling, diffusion or count of equivalent paths. Where two fragments meet, a constant is per site, and is to be multiplied by both coverages. The adsorbate's atoms vibrate harmonically on a rigid slab, with imaginary modes and those under 50 cm⁻¹ raised to that, which understates the entropy of what is loosely bound.", "°C": [200, 300, 400], "forward": {"rev-vdW-DF2_zero_point_change_to_the_top_eV": -0.06, "rev-vdW-DF2_prefactor_over_the_top_at_300_°C_per_s": "1.4e+13", "log10_rate_constant_per_s": {"rev-vdW-DF2": [3.6, 5.3, 6.5], "r²SCAN+rVV10": [1.3, 3.4, 4.9], "optB88-vdW": [3.4, 5.1, 6.4], "RPBE": [4.9, 6.4, 7.4], "range": [3.6, 3.0, 2.5], "range_without_RPBE": [2.3, 1.9, 1.6]}}, "backward": {"rev-vdW-DF2_zero_point_change_to_the_top_eV": -0.18, "rev-vdW-DF2_prefactor_over_the_top_at_300_°C_per_s": "1.0e+14", "log10_rate_constant_per_s": {"rev-vdW-DF2": [10.6, 11.3, 11.8], "r²SCAN+rVV10": [10.0, 10.8, 11.4], "optB88-vdW": [10.2, 11.0, 11.5], "RPBE": [11.7, 12.2, 12.6], "range": [1.7, 1.4, 1.2], "range_without_RPBE": [0.6, 0.5, 0.4]}}}, "in_rev-vdW-DF2": {"apart": {"Cu(Cp)*": "Cu to 5 Al and 1 Cu; C to 1 Al", "H*": "H to 1 Al and 1 Cu", "Cu*": "Cu to 5 Al and 1 Cu", "CpH*": "C to 1 Cu (×2); C to 1 Al (×2)"}, "along_the_path": {"before": {"eV_against_the_top_on_the_structures_mesh": -0.47, "parting_Cu1–C6_Å": 2.25, "forming_C2–H12_Å": 2.68, "bonded": "Cu to 5 Al and 1 Cu; C to 1 Al; H to 1 Al and 1 Cu"}, "top": {"eV_against_the_top_on_the_structures_mesh": 0.0, "parting_Cu1–C6_Å": 2.25, "forming_C2–H12_Å": 1.49, "bonded": "Cu to 5 Al and 1 Cu; C to 1 Al; H to 1 Cu"}, "after": {"eV_against_the_top_on_the_structures_mesh": -0.51, "parting_Cu1–C6_Å": 2.32, "forming_C2–H12_Å": 1.1, "bonded": "Cu to 5 Al and 1 Cu"}}, "at_the_top": {"bonds_to_the_slab_Å": {"Cu1–Al(s)": [2.42, 2.57, 2.57, 2.62, 2.78], "Cu1–Cu(s)": [2.61], "C8–Al(s)": [2.44], "H12–Cu(s)": [1.71]}, "own_bonds_Å": {"C2–C4": 1.44, "Cu1–C6": 2.25, "C4–C6": 1.4, "C6–C8": 1.47, "C2–C10": 1.44, "C8–C10": 1.39}, "bader_charge_e": -1.07, "bader_charges_e": {"Cu1": -0.75, "C2": -0.07, "C4": -0.04, "C6": -0.15, "C8": -0.27, "C10": -0.05}, "work_function_eV": {"clean": 4.6, "with_it": 4.16}, "d_band_centre_of_the_bonded_atoms_when_clean_eV": -3.3, "largest_move_of_a_slab_atom_Å": 0.18, "wavenumbers_cm-1": "748i 60 70 73 94 112 147 179 214 292 501 535 637 691 765 811 815 833 849 856 950 1006 1020 1050 1078 1108 1240 1324 1338 1433 1445 3082 3098 3107 3124 3131", "structure_Å": "Cu1 0.00 0.00 0.33; C2 -2.65 -0.04 2.80; H3 -3.43 0.56 3.26; C4 -1.26 0.35 2.76; H5 -0.89 1.36 2.91; C6 -0.50 -0.77 2.39; H7 0.58 -0.86 2.49; C8 -1.42 -1.92 2.35; H9 -1.09 -2.96 2.30; C10 -2.68 -1.48 2.72; H11 -3.58 -2.09 2.78; H12 -3.03 0.23 1.38; Al(s) 0.53 0.34 -2.00; Al(s) -1.49 1.82 -0.70; Al(s) 1.52 -2.09 -0.68; Cu(s) 2.53 0.22 -0.26; Al(s) 1.19 2.32 0.02; Al(s) -1.95 -1.65 -0.02; Cu(s) -3.49 0.25 -0.27"}}, "run_times": ["a search for a fragment's poses with the learned potential PET-MAD (83 atoms): 615 s on 16 vCPUs (Intel Xeon).", "a search for a step's saddles with the learned potential PET-MAD (84 atoms): 2,051 s on 16 vCPUs (AMD EPYC).", "rev-vdW-DF2 search for a saddle and its ends in our DFT code, with the learned potential PET-MAD choosing the steps (84 atoms): 657 s on 16 vCPUs (AMD EPYC).", "rev-vdW-DF2 relaxation of a slab in our DFT code (72 atoms): 53 s on 16 vCPUs (Intel Xeon).", "rev-vdW-DF2 single point on a slab in our DFT code, with a search for lower electronic states, 3 runs (72 to 84 atoms): 18 to 276 s each on 16 vCPUs (AMD EPYC, Intel Xeon).", "r²SCAN+rVV10 single point on a slab in our DFT code, with a search for lower electronic states, 2 runs (72 to 84 atoms): 110 to 152 s each on 16 vCPUs (AMD EPYC, Intel Xeon).", "optB88-vdW single point on a slab in our DFT code, with a search for lower electronic states, 2 runs (72 to 84 atoms): 28 to 37 s each on 16 vCPUs (AMD EPYC).", "RPBE single point on a slab in our DFT code, with a search for lower electronic states, 2 runs (72 to 84 atoms): 21 to 40 s each on 16 vCPUs (AMD EPYC).", "searches for saddles and their ends with a learned potential, and not DFT (84 atoms): 23 s on one shared H100.", "rev-vdW-DF2 force constants of an adsorbate by finite differences in our DFT code, 2 runs (84 atoms): 377 to 870 s each on 16 vCPUs (AMD EPYC, Intel Xeon)."]}